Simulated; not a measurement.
{"formula": "CaAlSiO4F", "space_group": "C2/c", "property": "point defect", "of": {"defect": "F vacancy"}, "method": {"name": "DD-RSH-CAM supercell at one k-point, with the atoms held where r²SCAN left them after a search in PBEsol, and corrected for its size", "program": "VASP 6.6.1, with our DFT code for the band gap and the permittivities, and pydefect 0.10.1 for the correction", "known_error": "Seven anion vacancies' levels were 0.2 eV from measured ones on average."}, "notes": ["Charges from +1 to −1 were calculated, in a supercell of 80 atoms whose images lie 9.8 Å apart. There, at one mean-value k-point, away from Γ, VASP relaxed seven defect structures with PBEsol, and then, with r²SCAN, the best at each charge that the defect held. A relaxation stops, often at its first step in the second functional, once it is predicted to gain under 4 meV more in the first or 8 meV in the second, and that gain is counted. One that runs out of steps may have up to 50 meV left. The size correction (after Kumagai and Oba) uses a static permittivity of 7.2 to 12.4 by axis.", "In our tests on nine oxides of Zn, Cd or main-group metals, DD-RSH-CAM's gap was always wider than the measured one, by 0.7 eV on average. So this gap may be too wide, and levels may lie nearer one edge or both than is given.", "The remaining notes are on the crystal's structure and ground state.", "The gap in r²SCAN is typically 20 to 30% too narrow, by our tests."], "structure": {"cell": {"a": 6.445, "b": 8.503, "c": 6.923, "beta": 114.81}, "sites": [["Ca", "4e", 0, 0.3356, 0.25], ["Al", "4a", 0, 0, 0], ["Si", "4e", 0, 0.6855, 0.25], ["O", "8f", 0.0981, 0.2054, 0.6113], ["O", "8f", 0.196, 0.4345, 0.9075], ["F", "4e", 0, 0.0676, 0.25]], "relaxed_in": "r²SCAN", "starting_structure": "a measured one from the Crystallography Open Database"}, "values": {"host_band_gap_eV": 9.62, "stable_charges": [1, 0, -1], "transition_levels": [{"charges": "+1/0", "above_valence_band_eV": 6.1, "below_conduction_band_eV": 3.52}, {"charges": "0/-1", "above_valence_band_eV": 6.77, "below_conduction_band_eV": 2.85}]}, "ground_state": {"method": "r²SCAN", "program": "our DFT code", "energy_above_hull_meV_per_atom": 0, "magnetic_order": "none"}, "notes_on_the_results": {"notes": ["VASP then ran DD-RSH-CAM on three of the defect's structures and on the perfect cell, with the atoms held. Those are the states that were stable in r²SCAN or might become so, and the hybrid hasn't tested any other charge. The valence-band top is the perfect cell's highest level, moved by r²SCAN's step from its k-point to the true top, and the gap of 9.6 eV is DD-RSH-CAM's by our DFT code. DD-RSH-CAM's share of exact exchange falls from 100% at short range to 36% at long range, which is the inverse of the crystal's electronic permittivity, and is half way between at 0.3 Å.", "As the Fermi level rises through the gap, the defect's charge goes from +1 to 0, then −1. (+1/0) lies 6.10 eV above the valence-band top and 3.52 eV below the conduction-band bottom. (0/−1) lies 6.77 eV above the valence-band top and 2.85 eV below the conduction-band bottom.", "Counting from the valence-band top, the study from r²SCAN's energies, in HSE06's gap of 7.3 eV, has (+1/0) at 4.37 eV; (0/−1) at 5.18 eV. That puts (+1/0) 2.90 eV and (0/−1) 2.09 eV below HSE06's conduction-band bottom.", "At a charge of +1, its 2 nearest Al (at first 1.82 Å away) move about 0.15 Å outwards. At a charge of 0, with one unpaired electron and 40% of the atoms' spin on two Al, its 2 nearest Al (at first 1.82 Å away) move about 0.1 Å inwards. At a charge of −1, its 2 nearest Al (at first 1.82 Å away) move about 0.35 Å inwards."]}, "run_times": {"this_property": ["Our DFT code, r²SCAN DFPT permittivity and Born charges with their ground state (16 atoms, 63 k-points, further k-points of its own for the field's response): 8 s on 16 vCPUs (AMD EPYC).", "Our DFT code, RPA@r²SCAN dielectric matrix at one q-point with its ground state (16 atoms, 3 k-points, 718 empty bands, 150 eV screening cutoff): 11 s on 16 vCPUs (AMD EPYC).", "Our DFT code, DD-RSH-CAM single point (16 atoms, 30 k-points): 30 s on 16 vCPUs (AMD EPYC).", "Our DFT code, r²SCAN single point (16 atoms, 63 k-points): 8 s on 4 vCPUs (AMD EPYC).", "Our DFT code, HSE06 single point (16 atoms, 30 k-points): 19 s on 16 vCPUs (AMD EPYC).", "Our DFT code, r²SCAN single point with band energies (16 atoms, 135 k-points, bands at 4 k-points): 17 s on 4 vCPUs (AMD EPYC).", "Our DFT code, r²SCAN DFPT Γ-point phonons, permittivity and Born charges with their ground state (16 atoms, 63 k-points, further k-points of its own for the field's response): 32 s on 16 vCPUs (AMD EPYC).", "pydefect, finite-size charge corrections, 8 runs: 1 to 2 s each on 4 vCPUs, summing to 14 s.", "Its runs, timed or not, include those on the perfect crystal, and the semilocal search for the defect's structures."]}}